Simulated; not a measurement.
{"material": "amorphous Hf₇₆Mg₁₉La₅ oxide", "nominal_atomic_percent": {"Hf": 27.29, "La": 1.8, "Mg": 6.82, "O": 64.09}, "how_its_cells_were_made": "The learned potential PET-MAD-S 1.6 cooled 6 melts of about 102 atoms (starting temperature 4200 to 4400 K) at 93 to 97 K/ps, with its pressure corrected to DFT's, to 45% of their starting temperature, and then to 300 K in a few ps. VASP, in r²SCAN+rVV10 without spin, then relaxed each glass's atoms and volume at 0 K. Springs kept the hot anions from pairing. So fast a quench leaves more disorder than a real glass has, and the composition may really crystallise or unmix.", "cell": "Number 2 of 6. One cell's values scatter about the glass's.", "atoms_in_the_cell": {"Hf": 28, "La": 2, "Mg": 7, "O": 66}, "structure": {"method": "A learned potential's quench, last relaxed in r²SCAN+rVV10 by our DFT code.", "cubic_cell_side_angstrom": 10.851, "positions_angstrom": {"Hf": [[1.59, 10.6, 10.38], [5.97, 5.01, 2.75], [7.09, 3.26, 0.41], [1.02, 10.37, 7.19], [3.58, 3.86, 5.05], [9.3, 3.05, 2.97], [7.27, 9.86, 6.2], [3.61, 3.83, 0.1], [1.66, 7.51, 9.14], [3.42, 2.36, 8.05], [1.76, 1.8, 2.07], [9.91, 5.22, 0.46], [4.27, 7.38, 0.48], [8.98, 4.74, 8.22], [3.95, 5.58, 7.85], [9.42, 9.72, 9.3], [7.58, 7.28, 0.97], [6.52, 6.28, 6.0], [0.58, 8.02, 1.38], [4.45, 0.37, 0.75], [5.71, 8.97, 3.17], [9.07, 2.12, 6.21], [4.34, 10.3, 8.36], [10.69, 5.28, 4.99], [6.78, 1.19, 3.1], [0.03, 10.74, 4.25], [6.41, 2.64, 7.91], [2.05, 5.0, 2.56]], "La": [[2.52, 7.48, 5.06], [3.88, 0.31, 4.9]], "Mg": [[9.56, 7.85, 6.61], [9.12, 8.33, 3.67], [10.06, 2.17, 9.84], [9.86, 0.17, 1.28], [7.23, 10.62, 0.16], [7.23, 7.33, 8.87], [0.91, 4.05, 7.97]], "O": [[2.24, 3.15, 3.56], [3.59, 6.85, 9.45], [4.85, 2.41, 4.56], [9.19, 3.18, 0.84], [8.79, 0.57, 10.13], [1.19, 9.43, 5.43], [10.55, 1.49, 2.8], [3.67, 2.21, 1.26], [4.82, 9.15, 1.3], [4.34, 5.87, 5.83], [10.57, 9.45, 2.7], [9.12, 9.58, 5.26], [5.03, 1.17, 7.55], [0.54, 1.28, 0.36], [8.1, 8.82, 10.52], [5.45, 4.29, 0.86], [2.51, 10.82, 1.3], [2.72, 0.56, 7.07], [1.78, 5.29, 4.72], [5.46, 10.36, 9.96], [6.25, 1.48, 0.77], [10.05, 2.83, 7.81], [9.71, 3.58, 4.9], [6.04, 7.2, 10.48], [10.59, 5.31, 7.0], [5.38, 9.42, 7.01], [0.02, 8.57, 8.05], [1.68, 3.71, 1.04], [7.59, 0.99, 7.05], [8.62, 6.04, 9.87], [10.68, 0.81, 6.08], [8.41, 1.58, 4.3], [4.76, 3.69, 7.08], [5.02, 0.19, 2.71], [10.07, 7.09, 4.83], [5.64, 6.93, 2.2], [10.74, 9.48, 0.02], [6.95, 5.21, 4.43], [7.58, 8.5, 2.54], [9.66, 7.09, 1.51], [8.22, 6.4, 7.15], [2.3, 8.5, 0.13], [10.62, 4.72, 2.71], [3.28, 5.66, 0.98], [7.2, 3.15, 2.61], [6.39, 10.55, 4.53], [7.72, 3.33, 9.35], [2.72, 4.1, 9.05], [5.01, 2.98, 9.5], [2.41, 9.41, 8.6], [10.53, 4.28, 9.64], [0.6, 6.59, 10.64], [7.71, 3.71, 6.82], [7.77, 5.27, 1.38], [1.7, 7.06, 2.73], [1.85, 0.53, 3.76], [3.17, 0.93, 9.67], [0.19, 0.3, 8.84], [8.18, 8.97, 7.84], [2.19, 6.58, 7.41], [5.79, 6.25, 7.95], [8.04, 0.21, 1.99], [6.79, 8.02, 5.17], [4.05, 4.96, 3.35], [4.1, 8.85, 4.29], [2.29, 3.29, 6.62]]}}, "density": {"method": "The volume that VASP's r²SCAN+rVV10 gave after the learned potential's quench.", "known_error": "It was 4% from the measured density (root mean square) in 45 oxide glasses and dense films.", "g_per_cm3": 8.45}, "thermal_conductivity": {"method": "Calculated by the harmonic theory of Allen and Feldman, in r²SCAN+rVV10 without spin, by our plane-wave PAW DFT code. That relaxed the cell's atoms again at its volume, to 0.003 eV/Å, and found its force constants by perturbation theory, at 500 eV and Γ. They were interpolated to 4×4×4 wavevectors, with the long-ranged forces of the Born charges. A mode's diffusivity sums its couplings to the others by the heat flux, and we gave that sum's delta function a Gaussian's standard deviation of 1.1 meV, which is four spacings of the lower half of the modes. The modes have Bose–Einstein statistics, and the structure is frozen at every temperature. Anharmonicity, the long free paths of sound waves, any electrons' heat and a film's interfaces are left out.", "known_error": "It usually reads low, and it failed its check on films. For about 55 bulk oxide glasses at room temperature, it gave a median 0.8 of the measured value, and 0.65 to 1.1 for eight in ten. About a quarter of those were measured as diffusivities, which we multiplied by our own heat capacities. For 19 oxide and nitride films the median was 0.8 too, but that range was 0.5 to 1.6, and it predicted the changes between one laboratory's films no better than assuming none. In–Zn and In–Ga–Zn oxides read 0.45 to 0.75, and no oxide of Hf or Zr could be checked. Other temperatures are nearly unchecked, and the cold values can be much lower still, as Si₃N₄'s was at 100 K.", "at_300_k_w_per_m_k": 0.829, "along_x_y_and_z_at_300_k_w_per_m_k": [0.803, 0.807, 0.878], "by_temperature_w_per_m_k": {"100 K": 0.409, "150 K": 0.566, "200 K": 0.684, "250 K": 0.769, "300 K": 0.829, "400 K": 0.904, "500 K": 0.946, "600 K": 0.97}}, "dielectric_response": {"method": "Perturbation theory in r²SCAN+rVV10 by our DFT code, on a shifted 2×2×2 mesh, with the ions' part from the harmonic modes at Γ. One soft mode can dominate that part in a cell.", "known_error": "These weren't themselves checked against measurements. In 356 oxide cells both constants were a median 2% above those of a method in VASP, whose static constant erred by about 25% against measured oxides. That one was 1.6 to 1.8 times too high for five of nine films with much La or Zr, and only 0.4 to 0.6 of the four highest measured constants, those of Nb₂O₅, SrTa₂O₆, LaLuO₃ and a bismuth borate.", "electronic_dielectric_constant": 4.15, "static_dielectric_constant": 18.1, "mean_born_charges_e": {"Hf": 4.82, "La": 4.31, "Mg": 2.22, "O": -2.41}}, "run_times": ["r²SCAN+rVV10 relaxation, perturbation theory with a field and Allen–Feldman sums in our DFT code (103 atoms): 902 s on 16 vCPUs (AMD EPYC)."]}